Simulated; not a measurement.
{"formula": "Ag6VF12", "space_group": "R-3", "property": "electric field gradients and quadrupole couplings", "method": {"name": "r²SCAN", "program": "dft", "known_error": "In our tests on 74 crystals, none a known magnet or with a U, 83 quadrupole couplings lay typically 10% from the measured ones, but small ones can be far off, and in four salts with nearly degenerate d orbitals Fe's Mössbauer splittings were mostly 1.6 to 3 times too large."}, "notes": ["The gradients are for atoms at rest. Vzz is the tensor's principal value of largest size. A coupling is the size of eQVzz/h, for the isotope's tabulated quadrupole moment Q (Stone, IAEA, INDC(NDS)-0833, 2021). A site's number counts its element's sites in the structure's order.", "The gradients are those of the magnetic state, whose order, uneven filling of the orbitals or slight distortion can give a site a gradient or an asymmetry that the structure's symmetry forbids. Where it makes a site's atoms differ, the largest is given. An NQR line leaves out the hyperfine field of that order, which would split it.", "The remaining notes are on the crystal's structure and ground state.", "r²SCAN can choose the wrong magnetic order, or give one to a crystal that really has none."], "caution": "The crystal's structure or ground state is in some doubt; see the notes after the results.", "structure": {"cell": {"a": 10.059, "c": 9.726}, "sites": [["Ag", "18f", 0.0363, 0.2471, 0.6485], ["V", "3a", 0, 0, 0], ["F", "18f", 0.0169, 0.2276, 0.3947], ["F", "18f", 0.0501, 0.1683, 0.8949]], "relaxed_in": "r²SCAN", "starting_structure": "a calculated one from the Alexandria database"}, "values": {"sites": {"Ag": {"Vzz_1e21_V_per_m2": 3.95, "asymmetry": 0.75}, "V": {"Vzz_1e21_V_per_m2": 2.91, "asymmetry": 0.0, "Vzz_axis": "along c", "isotope": "51V", "quadrupole_coupling_size_MHz": 3.66, "highest_NQR_line_MHz": 0.785}, "F1": {"Vzz_1e21_V_per_m2": 6.44, "asymmetry": 0.48}, "F2": {"Vzz_1e21_V_per_m2": 6.2, "asymmetry": 0.24}}}, "ground_state": {"method": "r²SCAN", "program": "dft", "energy_above_hull_meV_per_atom": 17, "magnetic_order": "antiferromagnetic"}, "notes_on_the_results": {"notes": ["By Löwdin's projections, V's d orbitals hold 2.95 electrons, and dxy + dx²−y² − (dxz + dyz)/2 − dz² is +0.11, with z along the axis of Vzz. These counts move charge from anions to cations, so they compare only between sites with like neighbours, and to about 0.03 electron. A positive imbalance makes Vzz more positive, but uneven p orbitals, which aren't counted, often outweigh it.", "The remaining notes are on the crystal's structure and ground state.", "Without a U, the gap in r²SCAN of a compound with moments on an open d shell can be several times too narrow."]}, "run_times": {"this_property": ["r²SCAN single point with electric field gradients (38 atoms, 162 k-points, spin-polarised): 56 s on 16 vCPUs (AMD EPYC).", "r²SCAN single point (38 atoms, 162 k-points, spin-polarised): 2.1 min on 16 vCPUs (AMD EPYC).", "Together these used 48 vCPU-minutes."]}}